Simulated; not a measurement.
{"formula": "Dy2O3", "space_group": "P-3m1", "property": "point defect", "of": {"defect": "interstitial Li"}, "method": {"name": "r²SCAN supercell at one k-point, searched from several starting structures in PBEsol, corrected for its size, and set against HSE06's band edges", "program": "VASP 6.6.1, with our DFT code for the band edges and the permittivity, and pydefect 0.10.1 for the correction", "known_error": "This sort of defect wasn't checked systematically, but donors' levels deeper than 0.1 eV were 0.4 eV from measured ones on average, and anion vacancies' 0.6 eV; formation energies were 0.5 eV off for Schottky and Frenkel pairs, nearly all in halides, and a like calculation of neutral oxygen vacancies was 0.8 eV off."}, "notes": ["Charges from +1 to −1 were calculated, in a supercell of 70 atoms whose images lie 9.7 Å apart. There, at one mean-value k-point, away from Γ, VASP relaxed six defect structures with PBEsol, and then, with r²SCAN, the best at each charge that the defect held. A relaxation stops, often at its first step in the second functional, once it is predicted to gain under 4 meV more in the first or 8 meV in the second, and that gain is counted. One that runs out of steps may have up to 50 meV left. The size correction (after Kumagai and Oba) uses a static permittivity of 18.4 to 18.8 by axis.", "Aligned by the mean electrostatic potential, HSE06's valence-band top lies 0.71 eV below r²SCAN's, and its conduction-band bottom 0.32 eV above r²SCAN's, whose gap is 4.72 eV with the supercell's settings. The 4f electrons of Dy are held in the core, so any band edge, level or trapping that they would bring is left out. Unless it is said below, a deep level stays put while those edges move, so its depth changes by that edge's shift.", "Only its likeliest places were calculated, so a lower one may have been missed. Only the nearest neighbours are listed, so longer bonds may be left out. HSE06 often makes so wide a gap too narrow, by a few tenths of an eV or, in the widest, by over 2 eV, so levels may lie further from one edge or both than is given, and one just inside the true gap may be missed. The edges' error also passes into the formation energies of charged states, and of those with a shallow or localised carrier.", "The remaining notes are on the crystal's structure and ground state.", "Dy is calculated as trivalent, with its 4f electrons held in the core, so their moment and levels are left out. Its PAW file is pslibrary's, regenerated with an added f projector that was set by agreement with VASP.", "The gap in r²SCAN is usually too narrow, but the 4f levels that are left out, above all Pr's and Tb's, can really lie inside a wide gap, and make the real one narrower still."], "caution": "Some of these results are doubtful; see the notes after them.", "structure": {"cell": {"a": 3.656, "c": 5.808}, "sites": [["Dy", "2d", "1/3", "2/3", 0.2491], ["O", "1a", 0, 0, 0], ["O", "2d", "1/3", "2/3", 0.6459]], "relaxed_in": "r²SCAN", "starting_structure": "a calculated one from the Open Quantum Materials Database"}, "values": {"host_band_gap_eV": 5.75, "stable_charges": [1], "further_charges_may_be_stable": true, "transition_levels": [], "formation_energy_with_fermi_level_at_valence_band_top_eV": {"+1": -2.66}, "formation_energy_with_fermi_level_in_mid_gap_eV": 0.22, "growth_for_these_energies": {"favours_the_defect": "most", "chemical_potentials_from_elements_at_0_K_eV": {"Li": 0.0}, "in_equilibrium_with": ["elemental Li"]}}, "ground_state": {"method": "r²SCAN", "program": "our DFT code", "energy_above_hull_meV_per_atom": 44, "magnetic_order_without_4f_moments": "none"}, "notes_on_the_results": {"notes": ["At a charge of +1, it has 6 O at 2.18 to 2.20 Å. At a charge of −1, it has 6 O at 2.09 to 2.21 Å.", "At a charge of −1 the defect has more electrons than its kind usually holds. The extra electrons may be trapped on the host's atoms beside it, and no run shows whether they would be lower if trapped far away.", "These further numbers aren't settled. At a charge of 0 the search for a trapped electron found one that is bound by 0.51 eV, but only 11% of it lies on its leading atom. The distortion that traps the electron costs 0.99 eV, so that its light would peak at 4.26 eV.", "A charge more negative than 0 would be unusual for this defect, and isn't counted. Whether a charge more negative than +1 is stable isn't known, since that turns on an energy that this method can't give.", "These numbers aren't settled, and are only for information. With the Fermi level at the valence-band top, the formation energy came out at 7.95 eV at a charge of −1. Counted from the valence-band top, the runs put the level (+1/−1) at 5.30 eV.", "With the Fermi level less than 2.66 eV above the valence-band top its energy is below zero, so it would form until it had pushed the Fermi level back.", "The remaining notes are on the crystal's structure and ground state.", "The crystal lies 44 meV per atom above another structure of this formula, one from the Materials Project in space group Ia-3."]}, "run_times": {"this_property": ["Our DFT code, r²SCAN single point (5 atoms, 196 k-points): 5 s on 4 vCPUs (AMD EPYC).", "Our DFT code, HSE06 single point with band energies (5 atoms, 100 k-points, bands at 3 k-points): 19 s on 16 vCPUs (AMD EPYC).", "Our DFT code, r²SCAN single point with band energies (5 atoms, 320 k-points, bands at 4 k-points): 5 s on 4 vCPUs (AMD EPYC).", "Our DFT code, r²SCAN DFPT Γ-point phonons, permittivity and Born charges with their ground state (5 atoms, 196 k-points, 256-point k-mesh for the field's response in a reduced basis, 864-point k-mesh for the sum of the electric susceptibility): 90 s on 4 vCPUs (AMD EPYC).", "pydefect, finite-size charge corrections, 13 runs: 2 to 4 s each on 4 vCPUs (AMD EPYC), summing to 35 s.", "Its runs, timed or not, include those on the perfect crystal, and any on an element, but not those behind its hull of competing phases."]}}